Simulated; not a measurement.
{"formula": "CsRb2HgH5", "space_group": "I4/mcm", "property": "relaxed structure and formation energy", "method": {"name": "r²SCAN", "program": "our DFT code", "known_error": "On compounds other than oxides and halides in our tests, it missed measured formation enthalpies by 0.06 eV per atom and volumes by 1.6% on average. Its competing phases and elements may have used any of our builds. Put on one zero, their energies agreed within 0.13 meV per atom in nine of ten, but about one magnetic run in fifty ended in another state."}, "notes": ["A learned potential took the relaxation's first steps, and DFT finished it. No distortion of lower symmetry was looked for, except any that an order of spins or orbitals brings, so the crystal may be unstable against one.", "The values with spin–orbit coupling rest on a further run, with no atom moved. All the others leave it out. In our tests on six compounds, our DFT code and VASP differed by 0.01 eV per atom on average in the coupling's effect on the formation energy.", "The hull is built from a list of measured and predicted phases of these elements, in the same method. Most of those were relaxed by a learned potential and then loosely by DFT, which in a few left the potential's cell as it was.", "The formation energy leaves out zero-point energy, which matters with so much hydrogen.", "A label such as H1 counts that element's sites, in the structure's order.", "The formation energy is relative to bcc Cs, bcc Rb, solid Hg and H₂ molecules.", "Our list of phases has no other structure of this formula, so none was compared.", "The gap in r²SCAN is typically 20 to 30% too narrow, by our tests."], "structure": {"cell": {"a": 8.109, "c": 12.242}, "sites": [["Cs", "4a", 0, 0, 0.25], ["Rb", "8h", 0.1803, 0.6803, 0], ["Hg", "4b", 0, 0.5, 0.25], ["H", "4c", 0, 0, 0], ["H", "16l", 0.1249, 0.6249, 0.3395]], "relaxed_in": "r²SCAN", "before_relaxation": {"source": "a calculated one from the Alexandria database", "space_group": "I4/mcm", "cell": {"a": 8.094, "c": 12.258}, "sites": [["Cs", "4a", 0, 0, 0.25], ["Rb", "8h", 0.1812, 0.6812, 0], ["Hg", "4b", 0, 0.5, 0.25], ["H", "4c", 0, 0, 0], ["H", "16l", 0.1266, 0.6266, 0.3404]]}}, "values": {"formation_energy_eV_per_atom": -0.217, "energy_above_hull_meV_per_atom": 0, "cohesive_energy_eV_per_atom": 1.81, "band_gap_eV": 3.27, "gap_is_direct": false, "least_direct_gap_eV": 3.35, "density_g_per_cm3": 4.2, "volume_Å3_per_atom": 22.36, "magnetic_order": "none", "formation_energy_with_spin_orbit_eV_per_atom": -0.232, "band_gap_with_spin_orbit_eV": 3.27, "least_direct_gap_with_spin_orbit_eV": 3.28, "dimensions_of_bonding": 3, "is_polar": false, "nearest_neighbours_Å": {"Hg–H": 1.8, "Rb–H": 2.98, "Cs–H": 3.06}, "neighbours": {"Cs": "10 H (2 at 3.06 and 8 at 3.39 Å)", "Rb": "8 H (4 at 2.98 and 4 at 3.19 Å)", "Hg": "4 H at 1.80 Å [HgH₄ tetrahedron, angles 105 to 112°]", "H1": "4 Rb at 2.98 Å and 2 Cs at 3.06 Å", "H2": "1 Hg at 1.80 Å, 3 Rb (1 at 2.98 and 2 at 3.19 Å) and 2 Cs at 3.39 Å"}, "shortest_distances_of_other_pairs_Å": {"Rb–Hg": 3.69}, "lowest_mixture_of_other_formulas": [{"formula": "Rb3HgH5", "space_group": "I4/mcm", "share_of_atoms": 0.5, "formation_energy_eV_per_atom": -0.208, "structure_is_by_analogy": true}, {"formula": "Cs2HgH4", "space_group": "Pnma", "share_of_atoms": 0.389, "formation_energy_eV_per_atom": -0.211, "structure_is_by_analogy": true}, {"formula": "RbH", "space_group": "Fm-3m", "share_of_atoms": 0.111, "formation_energy_eV_per_atom": -0.257, "structure_is_from": "the Materials Project"}], "energy_above_that_mixture_meV_per_atom": -2}, "notes_on_the_results": {"notes": ["No moments survive from a start with parallel spins.", "The band gap is indirect, from Γ to a point near k = (0.29, 0, 0). At their nearest, the two edges' k-points lie 0.23 Å⁻¹ apart. The least direct gap lies at Γ. Here k is in the reciprocal axes of the conventional cell."]}, "run_times": {"relaxation_and_ground_state": ["The learned potential PET-MAD, first guess at the structure, which DFT may not use (18 atoms): 26 s on 4 vCPUs (Intel Xeon).", "Our DFT code, r²SCAN single point, 3 runs (18 atoms): from 9 s (3×3×3 k-mesh, spin-polarised) to 17 s (5×5×5 k-mesh) on 4 vCPUs, summing to 40 s.", "Our DFT code, r²SCAN relaxation (18 atoms, 3×3×3 k-mesh, 5 steps): 25 s on 4 vCPUs (Intel Xeon).", "Our DFT code, r²SCAN single point with band energies (18 atoms, 3×3×3 k-mesh, bands at 37 k-points): 4 s on 16 vCPUs (AMD EPYC).", "Our DFT code, r²SCAN single point with band energies, 2 runs (18 atoms, 3×3×3 k-mesh): 13 s (bands at 10 k-points) and 14 s (bands at 11 k-points) on 4 vCPUs (Intel Xeon).", "Our DFT code, r²SCAN+SOC single point with band energies (18 atoms, 16 k-points, bands at 9 k-points): 6 s on 16 vCPUs (AMD EPYC).", "Together these used 11 vCPU-minutes."]}}